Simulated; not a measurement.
{"material": "amorphous Si₅₀Al₃₂Li₁₈ oxide", "family": "silicate glasses and oxynitrides", "design": {"base": "Si", "second": "Al", "second_percent": 32, "third": "Li", "third_percent": 18, "fourth": null, "fourth_percent": 0, "nitrogen": 0}, "nominal_atomic_percent": {"Al": 12.45, "Li": 7.0, "O": 61.09, "Si": 19.46}, "method": "One cell of this glass, which learned potentials quenched from the melt and DFT then relaxed. One cell's values scatter about the glass's. Springs kept the hot anions from pairing. So fast a quench leaves more disorder than a real glass has, and the composition may really crystallise or unmix. VASP then calculated the cells in r²SCAN+rVV10 at one k-point, without spin. A cell counts as relaxed if no force is over 0.15 eV/Å. A learned potential proposes how the ions follow a strain or a field, and directions in which it slides are pinned. That can leave one cell's modulus a fifth too high. The moduli are Voigt's averages, an upper bound. Neighbours are counted within 1.32 times the cation's usual distance to its three nearest anions, and their means are over the cations. The mean bond length averages each kind of bond's median. The formation energy is from the elements' crystals and molecules, whose runs had their own cutoff and k-meshes, with no correction. The electrons' responses are plain r²SCAN's. The spectrum is of independent electrons on a finer mesh, with the empty bands raised by HSE06's shift. Tauc's line is fitted where α is 30,000 to 200,000 per cm, and no gap is given where it ends well below the cells' lowest transitions. The index is at 633 nm, from ε∞ in a finite field, with that spectrum's dispersion.", "check_against_measurements": {"summary": "Against measurements on dense films and bulk glasses of oxides and oxynitrides, this method's mean error, and its root-mean-square error in a change, were: density 1% low and 5% (45 cases); Young's modulus 18% low and 21% (29 cases); index 1% high and 3% (34 cases); dielectric constant κ 3% low and 37% (76 cases); Tauc gap 13% low and 23% (31 cases, and 1 with no value). Over amorphous materials of all sorts, they were 1% high and 2% for 50 bond lengths, and 1% high and 13% for 53 coordination numbers. No formation energy or thermal conductivity was compared.", "properties": {"density": {"bar": "met", "least_change_taken_as_resolved": "12%"}, "Young's modulus": {"bar": "missed, with an error in a change of 21% (23% among films), against a bar of 11% and 64% for predicting no change", "least_change_taken_as_resolved": "26%"}, "refractive index": {"bar": "missed, with an error in a change of 4.1% among films, against a bar of 3.5% and 19% for predicting no change", "least_change_taken_as_resolved": "7%"}, "dielectric constant κ": {"bar": "missed, with an error in a change of 37% (45% among films), against a bar of 15% and 90% for predicting no change", "least_change_taken_as_resolved": "45%"}, "Tauc gap": {"bar": "missed, with an error in a change of 23%, against a bar of 9% and 39% for predicting no change", "least_change_taken_as_resolved": "26%"}, "mean bond length": {"bar": "missed, with an error in a change of 2.7% among films, against a bar of 2% and 22% for predicting no change", "least_change_taken_as_resolved": "4%"}, "mean coordination number": {"bar": "missed, with an error in a change of 13% (15% among films), against a bar of 10% and 69% for predicting no change", "least_change_taken_as_resolved": "17%"}}}, "atoms_in_the_cell": {"Al": 13, "Li": 7, "O": 63, "Si": 20}, "density_g_per_cm3": 2.25, "youngs_modulus_gpa": 69.646, "mean_coordination": 3.9, "mean_bond_length_angstrom": 1.725, "formation_energy_ev_per_atom": -2.995, "static_dielectric_constant": 4.781, "refractive_index": 1.486, "tauc_gap_ev": 6.66, "bulk_modulus_gpa": 46.493, "shear_modulus_gpa": 27.851, "electronic_dielectric_constant": 2.184, "hse06_gap_between_levels_at_gamma_ev": 6.307, "failures": [], "structure_from_the_learned_potential": {"cubic_cell_side_angstrom": 11.312, "positions_angstrom": {"Al": [[3.044, 0.761, 6.671], [10.473, 0.572, 3.538], [6.907, 5.453, 2.589], [3.782, 0.277, 2.05], [5.292, 7.837, 6.811], [8.282, 10.316, 5.134], [8.81, 2.792, 7.102], [3.267, 5.57, 11.245], [10.277, 0.272, 0.068], [7.543, 0.753, 2.953], [3.244, 5.756, 6.625], [9.628, 7.715, 4.364], [5.183, 2.955, 3.064]], "Li": [[1.659, 0.893, 3.904], [6.423, 8.752, 4.084], [0.443, 8.913, 10.207], [4.629, 7.678, 10.012], [10.834, 5.419, 2.694], [0.76, 6.831, 5.866], [6.326, 5.003, 6.526]], "O": [[7.418, 1.673, 6.95], [9.079, 2.967, 8.782], [7.556, 5.453, 4.176], [4.152, 0.098, 3.777], [4.372, 8.547, 8.147], [6.196, 1.664, 3.883], [8.375, 8.86, 4.248], [0.531, 6.823, 9.894], [10.697, 0.119, 1.845], [8.168, 4.276, 6.355], [5.262, 5.911, 2.755], [4.958, 0.813, 6.268], [2.335, 9.234, 4.601], [6.231, 2.41, 11.271], [1.174, 3.936, 4.892], [8.293, 8.917, 9.145], [5.36, 1.376, 8.771], [8.841, 0.369, 4.098], [9.12, 8.216, 0.276], [4.561, 10.442, 1.041], [2.774, 10.392, 6.99], [6.932, 10.709, 2.131], [0.454, 10.473, 11.24], [1.939, 8.667, 8.94], [4.772, 8.327, 5.175], [10.432, 1.844, 10.79], [3.4, 7.734, 2.904], [4.227, 4.156, 0.173], [11.273, 8.222, 4.723], [1.608, 5.251, 0.384], [1.785, 6.369, 7.502], [9.97, 4.312, 4.226], [5.809, 8.389, 2.174], [3.252, 4.044, 6.46], [10.309, 2.588, 6.157], [3.672, 1.667, 10.72], [8.221, 1.785, 1.76], [8.817, 10.103, 6.757], [8.886, 10.734, 10.915], [2.045, 0.235, 1.964], [10.43, 5.97, 0.7], [4.913, 6.148, 6.952], [2.856, 1.547, 8.18], [0.822, 9.24, 2.373], [6.67, 9.272, 11.183], [9.566, 6.459, 5.578], [7.799, 6.163, 1.307], [4.423, 1.984, 1.764], [9.788, 7.057, 2.752], [0.301, 10.846, 4.35], [6.579, 10.616, 7.941], [3.828, 3.432, 3.994], [3.627, 10.684, 9.464], [6.59, 3.73, 2.117], [2.421, 1.709, 5.378], [10.891, 4.323, 10.113], [4.206, 6.953, 0.54], [2.695, 6.655, 5.191], [6.961, 8.203, 6.999], [6.549, 10.639, 4.887], [3.169, 6.334, 9.66], [8.565, 3.657, 11.303], [11.256, 2.079, 3.694]], "Si": [[8.808, 5.121, 5.13], [8.239, 9.298, 10.718], [4.643, 2.638, 0.23], [11.015, 3.183, 4.843], [3.847, 0.98, 9.284], [5.405, 0.413, 4.705], [3.338, 7.96, 4.508], [4.659, 7.213, 2.058], [0.233, 5.543, 10.922], [1.884, 6.998, 8.959], [2.694, 3.315, 5.166], [9.738, 3.165, 10.21], [3.177, 9.608, 8.324], [7.473, 2.898, 0.889], [0.841, 9.358, 4.035], [0.818, 10.604, 1.501], [9.208, 6.916, 1.253], [7.707, 9.432, 7.712], [5.99, 9.756, 1.275], [6.224, 0.816, 7.538]]}}, "structure_relaxed_by_dft": {"cubic_cell_side_angstrom": 11.327, "positions_angstrom": {"Al": [[3.054, 0.76, 6.684], [10.48, 0.571, 3.536], [6.919, 5.452, 2.584], [3.786, 0.278, 2.064], [5.302, 7.853, 6.808], [8.296, 10.332, 5.144], [8.82, 2.791, 7.109], [3.27, 5.573, 11.263], [10.298, 0.277, 0.068], [7.551, 0.762, 2.963], [3.252, 5.767, 6.623], [9.641, 7.72, 4.365], [5.188, 2.96, 3.077]], "Li": [[1.667, 0.893, 3.91], [6.441, 8.764, 4.082], [0.436, 8.944, 10.176], [4.642, 7.665, 10.012], [10.854, 5.428, 2.69], [0.749, 6.833, 5.87], [6.365, 5.014, 6.624]], "O": [[7.428, 1.676, 6.961], [9.088, 2.975, 8.789], [7.58, 5.451, 4.162], [4.162, 0.097, 3.788], [4.388, 8.553, 8.151], [6.203, 1.669, 3.895], [8.394, 8.875, 4.261], [0.528, 6.829, 9.89], [10.714, 0.121, 1.845], [8.184, 4.275, 6.358], [5.279, 5.923, 2.759], [4.967, 0.815, 6.283], [2.337, 9.246, 4.596], [6.231, 2.398, 11.295], [1.175, 3.931, 4.905], [8.3, 8.939, 9.163], [5.363, 1.374, 8.786], [8.851, 0.362, 4.1], [9.12, 8.24, 0.284], [4.558, 10.46, 1.045], [2.789, 10.404, 6.999], [6.927, 10.735, 2.146], [0.458, 10.495, 11.249], [1.957, 8.672, 8.953], [4.781, 8.347, 5.174], [10.44, 1.851, 10.805], [3.408, 7.742, 2.898], [4.224, 4.153, 0.187], [11.287, 8.225, 4.721], [1.605, 5.269, 0.375], [1.794, 6.385, 7.5], [9.989, 4.316, 4.233], [5.814, 8.408, 2.174], [3.247, 4.051, 6.481], [10.318, 2.587, 6.166], [3.68, 1.659, 10.741], [8.23, 1.792, 1.771], [8.83, 10.117, 6.77], [8.898, 10.761, 10.941], [2.049, 0.229, 1.979], [10.444, 5.999, 0.69], [4.922, 6.164, 6.946], [2.848, 1.538, 8.199], [0.82, 9.247, 2.368], [6.678, 9.302, 11.203], [9.577, 6.464, 5.58], [7.811, 6.169, 1.305], [4.429, 1.98, 1.782], [9.796, 7.068, 2.752], [0.288, 10.851, 4.342], [6.584, 10.63, 7.951], [3.832, 3.446, 4.004], [3.635, 10.693, 9.481], [6.59, 3.731, 2.117], [2.435, 1.712, 5.392], [10.896, 4.334, 10.129], [4.222, 6.952, 0.536], [2.706, 6.665, 5.188], [6.971, 8.215, 7.01], [6.564, 10.658, 4.907], [3.168, 6.332, 9.673], [8.565, 3.659, 11.31], [11.265, 2.076, 3.704]], "Si": [[8.82, 5.122, 5.132], [8.247, 9.325, 10.737], [4.642, 2.632, 0.246], [11.03, 3.181, 4.853], [3.851, 0.977, 9.301], [5.415, 0.414, 4.719], [3.346, 7.974, 4.503], [4.672, 7.222, 2.055], [0.227, 5.558, 10.927], [1.889, 7.003, 8.965], [2.7, 3.321, 5.18], [9.745, 3.171, 10.22], [3.192, 9.618, 8.335], [7.478, 2.898, 0.89], [0.842, 9.364, 4.03], [0.822, 10.617, 1.499], [9.216, 6.933, 1.25], [7.714, 9.446, 7.727], [5.992, 9.782, 1.28], [6.231, 0.819, 7.551]]}}, "run_times": ["melt and quench on the learned potential PET-MAD-S 1.6 (with VASP's single points, to correct its pressure), 6 runs (102 to 103 atoms): 5,488 to 5,914 s each on 4 vCPUs (AMD EPYC).", "r²SCAN+rVV10 relaxation in VASP, 6 runs (102 to 103 atoms): 205 to 929 s each on 16 vCPUs (AMD EPYC, Intel Xeon).", "r²SCAN response to a field in VASP, 4 runs (102 to 103 atoms): 706 to 1,368 s each on 16 vCPUs (AMD EPYC).", "r²SCAN+rVV10 force constants in VASP, 4 runs (102 to 103 atoms): 566 to 777 s each on 16 vCPUs (AMD EPYC).", "r²SCAN+rVV10 elastic constants in VASP, 6 runs (102 to 103 atoms): 609 to 1,284 s each on 16 vCPUs (AMD EPYC, Intel Xeon).", "HSE06 levels in VASP, 4 runs (102 to 103 atoms): 101 to 231 s each on 16 vCPUs (AMD EPYC, Intel Xeon).", "r²SCAN optical spectrum in VASP, 4 runs (102 to 103 atoms): 498 to 847 s each on 16 vCPUs (AMD EPYC, Intel Xeon).", "r²SCAN response to a field in VASP (again, by damped steps, as the Born charges had missed their sum rule) (103 atoms): 2,486 s on 16 vCPUs (AMD EPYC)."]}